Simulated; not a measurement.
{"formula": "Y2TeO6", "space_group": "P2_12_12_1", "property": "Seebeck coefficient against doping and temperature", "of": {"carriers": "holes"}, "method": {"name": "Boltzmann equation at a constant relaxation time, on HSE06's bands with spin–orbit coupling, as our own script fitted them to its levels and r²SCAN's", "program": "The DFT code and BoltzTraP2 26.3.1", "known_error": "In our only tests with gaps over 1 eV in r²SCAN, on three oxides and TiCoSb, whose gaps reach 2.2 eV, it fell short of all 14 measured coefficients, typically by a third. Our checks add no k-points between the lines that a note describes, so a value can occasionally be off by several times what they show, above all where many bands cross near an edge, as in a supercell."}, "notes": ["Each mass is that of one parabolic band with as many holes and the same conductivity or Seebeck coefficient.", "The values without an axis are for grains of all orientations side by side.", "While one sign of carrier conducts, the coefficient depends on how the relaxation time changes with energy, and not on its length. The second set of values has scattering in proportion to the density of states, which in doped crystals missed measurements by more, nearly always falling short, and sometimes had the wrong sign.", "Doping only moves the Fermi level in the static crystal's bands, which is crude at 10²¹ per cm³. Phonon drag and polarons are left out, and whether the crystal can be so doped or so heated isn't calculated.", "The remaining notes are on the crystal's structure and ground state.", "The gap in r²SCAN is typically 20 to 30% too narrow, by our tests."], "caution": "Some of these results are doubtful; see the notes after them.", "structure": {"cell": {"a": 5.264, "b": 9.074, "c": 9.944}, "sites": [["Y", "4a", 0.02, 0.1037, 0.4619], ["Y", "4a", 0.0381, 0.2173, 0.8649], ["Te", "4a", 0.0386, 0.4949, 0.352], ["O", "4a", 0.0858, 0.8452, 0.0289], ["O", "4a", 0.1676, 0.9482, 0.2985], ["O", "4a", 0.1824, 0.6402, 0.8214], ["O", "4a", 0.1874, 0.6402, 0.2386], ["O", "4a", 0.2321, 0.1139, 0.0701], ["O", "4a", 0.2428, 0.5853, 0.4944]], "relaxed_in": "r²SCAN", "starting_structure": "a measured one from the Crystallography Open Database"}, "values": {"net_doping_per_cm3": [1e+18, 1e+19, 1e+20, 1e+21], "seebeck_coefficient_microvolt_per_K": {"300 K": [802, 604, 405, 205], "600 K": [840, 641, 443, 242], "900 K": [859, 661, 462, 262]}, "seebeck_coefficient_with_scattering_by_density_of_states_microvolt_per_K": {"300 K": [794, 596, 398, 205], "600 K": [849, 650, 452, 253], "900 K": [871, 672, 474, 274]}, "seebeck_coefficient_by_axis_microvolt_per_K": {"a": {"300 K": [802, 604, 405, 204], "600 K": [831, 633, 434, 233], "900 K": [857, 658, 460, 260]}, "b": {"300 K": [813, 615, 416, 216], "600 K": [847, 649, 450, 250], "900 K": [861, 662, 464, 263]}, "c": {"300 K": [791, 593, 394, 194], "600 K": [839, 641, 442, 243], "900 K": [860, 662, 463, 264]}}, "conductivity_over_relaxation_time_1e18_per_ohm_m_s": {"300 K": [0.0016, 0.016, 0.16, 1.5], "600 K": [0.0011, 0.011, 0.11, 1.0], "900 K": [0.00082, 0.0081, 0.081, 0.78]}, "conductivity_over_relaxation_time_by_axis_1e18_per_ohm_m_s": {"a": {"300 K": [0.0015, 0.015, 0.15, 1.4], "600 K": [0.00098, 0.0098, 0.098, 0.92], "900 K": [0.00073, 0.0073, 0.073, 0.7]}, "b": {"300 K": [0.0016, 0.016, 0.16, 1.5], "600 K": [0.0012, 0.012, 0.12, 1.1], "900 K": [0.00092, 0.0092, 0.091, 0.88]}, "c": {"300 K": [0.0016, 0.016, 0.16, 1.5], "600 K": [0.001, 0.01, 0.1, 0.97], "900 K": [0.00079, 0.0079, 0.079, 0.76]}}, "fermi_level_below_the_valence_band_top_eV": {"300 K": [-0.2, -0.14, -0.08, -0.01], "600 K": [-0.43, -0.31, -0.19, -0.07], "900 K": [-0.68, -0.5, -0.32, -0.14]}, "conductivity_mass_in_electron_masses": {"300 K": [18, 18, 18, 19], "600 K": [27, 27, 27, 28], "900 K": [35, 35, 35, 36]}, "seebeck_mass_in_electron_masses": {"300 K": [11, 11, 11, 10], "600 K": [7.3, 7.3, 7.3, 6.9], "900 K": [5.7, 5.7, 5.6, 5.4]}, "highest_power_factor_over_relaxation_time_1e10_W_per_m_K2_s": {"300 K": 6.2, "600 K": 5.9, "900 K": 5.4}, "doping_at_that_power_factor_per_cm3": {"300 K": 1e+21, "600 K": 1e+21, "900 K": 1e+21}, "seebeck_coefficient_at_that_power_factor_microvolt_per_K": {"300 K": 205, "600 K": 242, "900 K": 262}, "gap_of_these_bands_eV": 5.25}, "ground_state": {"method": "r²SCAN", "program": "dft", "energy_above_hull_meV_per_atom": 0, "magnetic_order": "none"}, "notes_on_the_results": {"notes": ["The holes are so heavy that they may hop rather than move in bands, which the calculation assumes.", "The bands are r²SCAN's, corrected by a fit to HSE06's own levels at 36 k-points. Near the edges the fit misses a point that is left out of it by about 2 meV, on average.", "The bands have a gap of 5.25 eV, against a gap of 4.13 eV in r²SCAN with spin–orbit coupling.", "Within 0.3 eV of their top, the valence bands have maxima at the zone-boundary point k = (0.5, 0, 0) (one valley), at the zone-boundary point k = (0, 0, 0.5) (one valley, shared by 2 bands), at Γ (one valley, 0.05 eV lower), at a point near k = (0.35, 0, 0) (2 valleys, 0.09 eV lower) and further off at other points. Here k is in the reciprocal axes of the conventional cell. Valleys with a barrier of under 15 meV between them count as one. Where two bands cross, the interpolation can make the crossing look like a valley.", "The sums count the calculated bands' states within 1.2 eV of the band edges, with BoltzTraP2's limit on the Fermi function's argument (fd._FD_XMAX) set to 60. For the second set, our script finds the mean squared velocity at each energy in bins of 0.005 meV, on up to eight randomly shifted k-meshes.", "BoltzTraP2 interpolated the bands from 160 k-points that symmetry leaves distinct, and misses further points near the edges by about 1 meV. The crystal's lattice planes lie up to 9.9 Å apart, so each k-point near a band edge was put on a line of 12 across the zone, at right angles to those planes. As a check, the sums were repeated with lines of half as many, and with a Fourier series that is smoother from one line to the next, each time with other random shifts. That changes the given tables of Seebeck coefficients and conductivities by 4% or less, with a coefficient's size taken as at least 86 μV/K and at most 500.", "The highest power factor is sought among the dopings of 10¹⁷ to 10²¹ per cm³ that give the coefficient the carriers' own sign, and leave the Fermi level within 0.5 eV of the gap. At 300, 600 and 900 K it is still rising at one of those limits.", "The remaining notes are on the crystal's structure and ground state.", "Learned potentials relaxed some other structures of this formula and put them higher, and DFT didn't calculate them, so one may still be lower."]}, "run_times": {"this_property": ["r²SCAN+SOC single point with band energies, 7 runs (36 atoms, 24 k-points): from 36 s (bands at 4 k-points) to 83 s (bands at 29 k-points) on 16 vCPUs (AMD EPYC), summing to 6.2 min.", "Gaussian-process model of a hybrid's correction to the bands, 3 runs: 1 to 2 s each on 4 vCPUs (Intel Xeon), summing to 5 s.", "HSE06+SOC single point with band energies, 5 runs (36 atoms, 8 k-points, bands at 6 k-points, light settings): 3.6 to 4.2 min each on 32 vCPUs (AMD EPYC), summing to 20 min.", "r²SCAN+SOC single point with band energies, 2 runs (36 atoms, 24 k-points, bands at 56 k-points): 5.3 to 9.1 min each on 16 vCPUs (Intel Xeon).", "BoltzTraP2, band interpolation and Boltzmann transport, 3 runs (36 atoms, 58 bands): from 37 s (93 irreducible k-points) to 43 s (160 irreducible k-points) on 4 vCPUs (AMD EPYC), summing to 2.0 min.", "BoltzTraP2, band interpolation and search for valleys (36 atoms, 58 bands, 54 irreducible k-points): 2 s on 4 vCPUs (AMD EPYC).", "Together these used 16 vCPU-hours."]}}